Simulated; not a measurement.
{"formula": "Pt2CuZn5", "space_group": "I4/mmm", "property": "electric field gradients and quadrupole couplings", "method": {"name": "r²SCAN", "program": "dft", "known_error": "These runs use's own PAW data, which differ from the ground state's."}, "notes": ["The gradients are for atoms at rest. Vzz is the tensor's principal value of largest size. A coupling is the size of eQVzz/h, for the isotope's tabulated quadrupole moment Q (Stone, IAEA, INDC(NDS)-0833, 2021). A site's number counts its element's sites in the structure's order.", "Spin–orbit coupling is left out, which can move the gradients at and beside Pt. In our tests it moved some heavy elements' by next to nothing, and Bi's in Bi₂Se₃ by over half.", "We haven't compared a gradient at Pt with measurement, so the known error doesn't cover it."], "caution": "Some of these results are doubtful; see the notes after them.", "structure": {"cell": {"a": 4.453, "c": 11.119}, "sites": [["Pt", "4e", 0, 0, 0.2511], ["Cu", "2a", 0, 0, 0], ["Zn", "2b", 0, 0, 0.5], ["Zn", "8g", 0, 0.5, 0.1228]], "relaxed_in": "r²SCAN", "starting_structure": "a calculated one from the Alexandria database"}, "values": {"sites": {"Pt": {"Vzz_1e21_V_per_m2": -2.58, "asymmetry": 0.0, "Vzz_axis": "along c (along its bonds to Cu and Zn)"}, "Cu": {"Vzz_1e21_V_per_m2": -4.15, "asymmetry": 0.0, "isotope": "63Cu", "quadrupole_coupling_size_MHz": 22.1, "highest_NQR_line_MHz": 11.0}, "Zn1": {"Vzz_1e21_V_per_m2": -4.09, "asymmetry": 0.0, "isotope": "67Zn", "quadrupole_coupling_size_MHz": 12.1, "highest_NQR_line_MHz": 3.62}, "Zn2": {"Vzz_1e21_V_per_m2": -0.71, "asymmetry": 0.84, "isotope": "67Zn", "quadrupole_coupling_size_MHz": 2.11, "highest_NQR_line_MHz": 0.573}}}, "ground_state": {"method": "r²SCAN", "program": "dft", "energy_above_hull_meV_per_atom": 101, "magnetic_order": "none"}, "notes_on_the_results": {"notes": ["At Pt, a coarser mesh of k-points changes the gradient by 12%.", "By Löwdin's projections in the DFT code, Pt's d orbitals hold 9.39 electrons, and dxy + dx²−y² − (dxz + dyz)/2 − dz² is +0.02, with z along the axis of Vzz. These counts move charge from anions to cations, so they compare only between sites with like neighbours, and to about 0.03 electron. A positive imbalance makes Vzz more positive, but uneven p orbitals, which aren't counted, often outweigh it.", "The gradient at Pt is what is left of large parts that cancel.", "At Cu, Zn1 and Zn2, a coarser mesh of k-points may change the gradient by up to a quarter, or by 0.04 × 10²¹ V/m² where it is small.", "Where the asymmetry is near 1, Vzz's sign and axis say little."]}, "run_times": {"this_property": ["r²SCAN single point with electric field gradients (8 atoms, 3,888 k-points): 72 s on 4 vCPUs (Intel Xeon).", "r²SCAN single point with electric field gradients on a coarser k-mesh as a check (8 atoms, 1,600 k-points): 49 s on 4 vCPUs (Intel Xeon).", "r²SCAN single point (8 atoms, 864 k-points): 38 s on 4 vCPUs (Intel Xeon).", "Together these used 11 vCPU-minutes."]}}